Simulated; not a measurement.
{"formula": "MnNb4O12", "space_group": "P1", "property": "altermagnetism and spin splitting", "method": {"name": "r²SCAN+U (U = 1.7 eV on Mn)", "program": "dft", "known_error": "Its classing of a given order agreed with a second analysis for all 137 antiferromagnets in our tests, so it is as sure as the calculated order and structure."}, "notes": ["The remaining notes are on the crystal's structure and ground state.", "In our tests on oxides, the gap in r²SCAN with a U missed measured ones by 0.5 eV on average, and was about as often too wide as too narrow.", "r²SCAN+U can choose the wrong magnetic order, or give one to a crystal that really has none."], "values": {"is_altermagnet": false, "largest_spin_moment_within_a_sphere_μB": 2.54}, "structure": {"cell": {"a": 5.067, "b": 5.544, "c": 7.592, "alpha": 83.86, "beta": 88.9, "gamma": 89.72}, "sites": [["Mn", "1a", 0.0003, -0.001, 0.0002], ["Nb", "1a", 0.0119, 0.6032, 0.7944], ["Nb", "1a", 0.4707, 0.1175, 0.2945], ["Nb", "1a", 0.5098, 0.1384, 0.7801], ["Nb", "1a", 0.9732, 0.6076, 0.3171], ["O", "1a", 0.1029, 0.6827, 0.0587], ["O", "1a", 0.1865, 0.9547, 0.7784], ["O", "1a", 0.1899, 0.3416, 0.3588], ["O", "1a", 0.2998, 0.8417, 0.3687], ["O", "1a", 0.3232, 0.138, 0.055], ["O", "1a", 0.3353, 0.4616, 0.7553], ["O", "1a", 0.6047, 0.1281, 0.5534], ["O", "1a", 0.6851, 0.4496, 0.2565], ["O", "1a", 0.7236, 0.8578, 0.8804], ["O", "1a", 0.8155, 0.9711, 0.2159], ["O", "1a", 0.8363, 0.3024, 0.8892], ["O", "1a", 0.8769, 0.6437, 0.5706]], "relaxed_in": "r²SCAN+U (U = 1.7 eV on Mn)", "starting_structure": "a calculated one from the Materials Project"}, "ground_state": {"method": "r²SCAN+U", "program": "dft", "energy_above_hull_meV_per_atom": 53, "magnetic_order": "antiferromagnetic"}, "notes_on_the_results": {"notes": ["In the calculated order, spins are opposed in all of the Mn–Mn pairs at 5.07 Å and in all at 5.54 Å. The real crystal's pattern can be another.", "It isn't an altermagnet, since a translation takes one spin's atoms to the other's, which makes the two spins' bands the same at every k-point. None of the orders that were searched is one."]}}